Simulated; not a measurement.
{"formula": "Ba2ZnO3", "space_group": "C2/c", "property": "point defect", "of": {"defect": "interstitial Ba"}, "method": {"name": "HSE06 supercell at one k-point, with the atoms held where r²SCAN left them after a search in PBEsol, and corrected for its size", "program": "VASP 6.6.1, with our DFT code for the band gap and the permittivities, and pydefect 0.10.1 for the correction", "known_error": "This sort of defect wasn't checked systematically, but donors' levels deeper than 0.1 eV were 0.3 eV from measured ones on average, and anion vacancies' 0.5 eV."}, "notes": ["Charges from +2 to 0 were calculated, in a supercell of 72 atoms whose images lie 10.5 Å apart. There, at one mean-value k-point, away from Γ, VASP relaxed seven defect structures with PBEsol, and then, with r²SCAN, the best at each charge that the defect held. A relaxation stops, often at its first step in the second functional, once it is predicted to gain under 4 meV more in the first or 8 meV in the second, and that gain is counted. One that runs out of steps may have up to 50 meV left. The size correction (after Kumagai and Oba) uses a static permittivity of 17 to 22 by axis.", "Only its likeliest places were calculated, so a lower one may have been missed. Only the nearest neighbours are listed, so longer bonds may be left out.", "The remaining notes are on the crystal's structure and ground state.", "The gap in r²SCAN is typically 20 to 30% too narrow, by our tests."], "caution": "Some of these results are doubtful; see the notes after them.", "structure": {"cell": {"a": 5.849, "b": 11.374, "c": 12.585, "beta": 93.29}, "sites": [["Ba", "8f", 0.2336, 0.2051, 0.3474], ["Ba", "8f", 0.2409, 0.1037, 0.925], ["Zn", "8f", 0.2294, 0.4983, 0.8362], ["O", "4e", 0, 0.003, 0.25], ["O", "4e", 0, 0.4063, 0.25], ["O", "8f", 0.1818, 0.3297, 0.8669], ["O", "8f", 0.2271, 0.0985, 0.5352]], "relaxed_in": "r²SCAN", "starting_structure": "a measured one from the Crystallography Open Database"}, "values": {"host_band_gap_eV": 4.41, "stable_charges": null, "transition_levels": [{"charges": "+2/0", "above_valence_band_eV": null, "below_conduction_band_eV": null}]}, "ground_state": {"method": "r²SCAN", "program": "our DFT code", "energy_above_hull_meV_per_atom": 0, "magnetic_order": "none"}, "notes_on_the_results": {"notes": ["VASP then ran HSE06 on two of the defect's structures and on the perfect cell, with the atoms held. Those are the states that were stable in r²SCAN or might become so, and the hybrid hasn't tested any other charge. The valence-band top is the perfect cell's highest level, moved by r²SCAN's step from its k-point to the true top, and the gap of 4.4 eV is HSE06's by our DFT code.", "As the Fermi level rises through the gap, the defect's charge seems to go from +2 to 0. (+2/0) isn't settled: at a charge of +1, the search for a trapped electron found only one that has at most a quarter of its orbital on any one atom, and whose depth this method can't give. Such a carrier can still be a small polaron that one atom shares with its neighbours. By r²SCAN or r²SCAN+rVV10, with the self-interaction taken out, most that we examined had over two thirds of their orbital on seven atoms. Whatever that state's energy, the charges +2 and 0 cross 3.61 eV above the valence-band top and 0.80 eV below the conduction-band bottom. The charge of 0 may not be stable at all, since the state at a charge of +1 may lie lower. No negative state was found to be stable in the gap.", "Counting from the valence-band top, the study from r²SCAN's energies, in the same gap, has (+2/0) unsettled at 3.64 eV.", "At a charge of +2, it has 6 O at 2.48 to 3.02 Å and 2 Zn at 3.02 Å, and 2 Ba atoms have moved 0.8 Å away from it. At a charge of 0, it has 4 O at 2.52 to 3.07 Å and 1 Ba at 3.06 Å, and 2 Ba atoms have moved 0.8 Å away from it.", "No run was made at a negative charge, since the search stops where PBEsol shows no level of the defect's own for more electrons, so such a state isn't ruled out.", "HSE06 often makes so wide a gap too narrow, by a few tenths of an eV or, in the widest, by over 2 eV, so levels may lie further from one edge or both than is given, and one just inside the true gap may be missed."]}, "run_times": {"this_property": ["Our DFT code, r²SCAN single point (24 atoms, 24 k-points): 13 s on 4 vCPUs (AMD EPYC).", "Our DFT code, HSE06 single point with band energies (24 atoms, 20 k-points, bands at 1 k-point): 2.6 min on 16 vCPUs (AMD EPYC).", "Our DFT code, r²SCAN single point with band energies (24 atoms, 50 k-points, bands at 4 k-points): 10 s on 16 vCPUs (AMD EPYC).", "Our DFT code, r²SCAN DFPT Γ-point phonons, permittivity and Born charges with their ground state (24 atoms, 24 k-points, further k-points of its own for the field's response): 72 s on 16 vCPUs (AMD EPYC).", "pydefect, finite-size charge corrections, 14 runs: 2 to 4 s each on 4 vCPUs, summing to 36 s.", "Its runs, timed or not, include those on the perfect crystal, and the semilocal search for the defect's structures."]}}